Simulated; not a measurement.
{"formula": "BiScO3", "space_group": "Pcca", "property": "band gap", "method": {"name": "HSE06, without phonons or spin–orbit coupling, but for the values that name the coupling", "program": "dft", "known_error": "In our tests on 56 compounds of Tl, Pb or Bi, HSE06 without spin–orbit coupling missed the measured gap by 0.5 eV on average, and was usually too wide."}, "notes": ["The change that spin–orbit coupling makes to the gap is from HSE06 made self-consistent with it.", "In our tests on 16 gaps under 4 eV, HSE06 with the coupling was 0.2 eV narrower than measured on average, and it can be 1 eV narrower in an ionic crystal.", "Coordinates of k are in the reciprocal axes of the conventional cell."], "values": {"band_gap_eV": 3.43, "gap_type": "direct", "valence_top_at": "zone-boundary point k = (0, 0.5, 0)", "conduction_bottom_at": "zone-boundary point k = (0, 0.5, 0)", "least_direct_gap_eV": 3.43, "band_gap_with_spin_orbit_eV": 3.22, "least_direct_gap_with_spin_orbit_eV": 3.22}, "structure": {"cell": {"a": 5.447, "b": 5.465, "c": 10.159}, "sites": [["Bi", "4d", 0.25, 0, 0.1102], ["Sc", "4e", 0.25, 0.5, 0.373], ["O", "4c", 0, 0.3669, 0.25], ["O", "8f", 0.0642, 0.2289, 0.9652]], "relaxed_in": "r²SCAN", "starting_structure": "a calculated one from the Open Quantum Materials Database"}, "ground_state": {"method": "r²SCAN", "program": "dft", "energy_above_hull_meV_per_atom": 89, "band_gap_eV": 2.79, "band_gap_with_spin_orbit_eV": 2.57, "magnetic_order": "none"}, "notes_on_the_results": {"notes": ["The remaining notes are on the crystal's structure and ground state.", "Another structure of this formula, one from the Materials Project in space group C2/c, lies 64 meV per atom below the crystal."]}, "run_times": {"this_property": ["HSE06 single point with band energies, 2 runs (20 atoms): 12 s (18 k-points, bands at 1 k-point) and 32 s (54 k-points, bands at 6 k-points) on 16 vCPUs (AMD EPYC).", "HSE06+SOC single point with band energies (20 atoms, 18 k-points, bands at 1 k-point): 55 s on 32 vCPUs (AMD EPYC).", "Together these used 41 vCPU-minutes."]}}